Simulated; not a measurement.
{"formula": "Sr3YFe2O8", "space_group": "Cm", "property": "magnetic ordering temperature, exchange couplings and magnons", "method": {"name": "r²SCAN linear response, with a classical Monte Carlo", "program": "The DFT code and UppASD 6.0.2", "known_error": "On insulators it came within a fifth of the measured ordering temperature for 10 of 16 in our first test, but within a quarter for only 3 of 11 in a second, where it gave 0.5 to 5 times the measured one."}, "notes": ["These values belong to the calculated collinear order, which may well not be the real one, and another order would have others.", "The spins are turned slightly, with all the electrons free to relax, and the energy is mapped on E = −Σ J e·e over pairs of unit vectors, so a positive J favours parallel spins.", "The response is on a k-mesh of 270 points, with 292 empty bands and a smearing of 0.1 eV.", "The response leaves out the U with which the crystal was relaxed.", "The Curie–Weiss temperature is much rougher than an ordering temperature, and can have the wrong sign where couplings compete.", "An element's sites are numbered as they come in the structure.", "The remaining notes are on the crystal's structure and ground state.", "In our tests on oxides, the gap in r²SCAN with a U missed measured ones by 0.5 eV on average, and was about as often too wide as too narrow.", "r²SCAN+U can choose the wrong magnetic order, or give one to a crystal that really has none."], "caution": "Some of these results are doubtful; see the notes after them.", "structure": {"cell": {"a": 12.614, "b": 5.358, "c": 5.437, "beta": 90.02}, "sites": [["Sr", "2a", 0, 0, 0], ["Sr", "2a", 0.2068, 0, 0.5035], ["Sr", "2a", 0.5006, 0, 0.5071], ["Y", "2a", 0.7151, 0, 0.0297], ["Fe", "2a", 0.3454, 0, 0.0053], ["Fe", "2a", 0.8561, 0, 0.5044], ["O", "2a", 0.0109, 0, 0.5179], ["O", "2a", 0.189, 0, 0.0274], ["O", "2a", 0.5458, 0, 0.9748], ["O", "2a", 0.6949, 0, 0.4456], ["O", "4b", 0.3412, 0.2522, 0.7665], ["O", "4b", 0.3585, 0.2458, 0.2439]], "relaxed_in": "r²SCAN+U (U = 2.5 eV on Fe)", "starting_structure": "a guess, made by putting other elements into a known structure and scaling its cell"}, "values": {"curie_temperature_K": null}, "ground_state": {"method": "r²SCAN+U", "program": "dft", "energy_above_hull_meV_per_atom": 42, "magnetic_order": "ferromagnetic", "kind_of_order_is_decided_in_this_method": false}, "notes_on_the_results": {"notes": ["Since this calculation closes the gap, none of the figures below is given as a value.", "In this calculation it is a metal, although the ground state has a gap, so what follows are a metal's couplings and may be far from the insulator's. Its spins are Fe2 4.60 and Fe1 4.33 μB, with what they induce around them. The moments on O1 (0.16 μB), O4 (0.10 μB), O2 (0.23 μB), O5 (0.16 μB) and O6 (0.16 μB) count as induced, and not as spins.", "The chief couplings in meV, each with the first atom's number of such neighbours: Fe2–Fe1 +24.5 (2 at 3.82 Å), +15.3 (2 at 3.82 Å); Fe2–Fe2 −5.9 (2 at 5.36 Å), −4.5 (2 at 5.44 Å), −12.1 (4 at 7.63 Å); Fe1–Fe1 −2.0 (2 at 5.36 Å), −0.7 (4 at 6.85 Å), −2.1 (4 at 7.63 Å).", "All of one atom's couplings add up to: Fe2 +9.10, Fe1 +59.9 meV. The model fades them out between 7 and 14 Å, and each sum is of the faded ones, though the chief couplings are given whole.", "Cooled in UppASD, the model ends in a spiral with a period of about 9.9 Å, 10 meV per spin below this order. That gain is 36.7% of the cooled state's energy. In that state the Fe2–Fe1 pairs at 3.82 Å that are parallel in this order have a mean cosine of +0.50, and the Fe2–Fe2 pairs at 7.63 Å that are parallel in this order have a mean cosine of −0.50.", "In a classical Monte Carlo (UppASD) the cooled state orders at 60 K, against 214 K in mean field. That state isn't the collinear order that was calculated. Couplings from small turns may not hold so far from the calculated order, so they suggest only that turning some spins would lower it. The Curie–Weiss temperature is +127 K.", "The remaining notes are on the crystal's structure and ground state.", "The crystal's relaxation began in space group Amm2 with 14 atoms in the primitive cell, and didn't keep that symmetry.", "The magnetic order is undecided, since an order that lay near or below parallel spins in rougher runs has no final run on this structure."]}, "run_times": {"this_property": ["r²SCAN single point (28 atoms, 45 k-points, spin-polarised, light settings): 33 s on 16 vCPUs (AMD EPYC).", "r²SCAN single point with exchange couplings (28 atoms, 270 k-points, spin-polarised): 55 min on 32 vCPUs (AMD EPYC).", "UppASD, classical Heisenberg Monte Carlo temperature scan with the model's ground state (4 spins and 252 couplings per cell, supercells of some thousands of spins): 47 s on 16 vCPUs (AMD EPYC).", "Together these used 30 vCPU-hours."]}}